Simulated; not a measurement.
{"series": "Loss of OSiMe3 from Sb(OSiMe3)Z2 as a radical, in the gas", "what_changes": "the ligand Z, which stays", "about": "These values are gathered from the members' own records, and the series may have further members that aren't given here. A pair of members is compared in the methods that have both. The methods disagree on it if two put it in opposite orders, each by more than any stated margin, and it's otherwise too close to tell if one is within that margin. Signs are counted likewise. A percentage is null where the mean size is within the margin. Agreement between methods doesn't show that they're right.", "quantities": [{"quantity": "the reaction's enthalpy at 298 K, in kJ/mol", "methods_and_checks": ["Single points, in Gaussian bases, on PBE0-D3(BJ) structures, with shared vibrational and spin–orbit terms. CCSD(T) is in a triple-zeta basis, with MP2's correction to quadruple zeta. A member may never have been made. The check that follows covers only the members that are marked as within it. On 36 measured main-group bond enthalpies (nearly all to H, halogens or alkyls, and none of them to Ga or In), ωB97M-V is off by a mean of 10 kJ/mol (3.1%), and passes the marks that were set beforehand."], "members": [{"member": "SbH2(OSiMe3) (Z = H)", "ωB97M-V": 331.1, "PBE0-D3(BJ)": 320.9, "r²SCAN-D4": 313.4, "ωB97M(2)": 341.0, "CCSD(T)": 339.2}, {"member": "SbMe2(OSiMe3) (Z = Me)", "ωB97M-V": 360.8, "PBE0-D3(BJ)": 348.5, "r²SCAN-D4": 343.7, "ωB97M(2)": 371.5, "CCSD(T)": 369.5}, {"member": "SbCl2(OSiMe3) (Z = Cl)", "ωB97M-V": 372.9, "PBE0-D3(BJ)": 362.2, "r²SCAN-D4": 357.8, "ωB97M(2)": 384.8, "CCSD(T)": 382.7}, {"member": "Sb(OSiMe3)3 (Z = OSiMe3, trimethylsiloxo)", "ωB97M-V": 400.7, "PBE0-D3(BJ)": 388.4, "r²SCAN-D4": 383.3, "ωB97M(2)": 408.7, "CCSD(T)": 409.7}], "agreement": {"margin": 4.0, "all methods": {"on_each_member's_sign": {"agree": 4, "disagree": 0}, "on_each_pair's_order": {"agree": 6, "disagree": 0}}, "PBE0-D3(BJ) against ωB97M-V": {"on_each_member's_sign": {"agree": 4, "disagree": 0}, "on_each_pair's_order": {"agree": 6, "disagree": 0}, "mean_difference": -11.4, "mean_absolute_difference_as_percent_of_the_mean_size": 3.1, "mean_absolute_difference_in_changes_between_members_as_percent_of_their_mean_size": 3.6}, "r²SCAN-D4 against ωB97M-V": {"on_each_member's_sign": {"agree": 4, "disagree": 0}, "on_each_pair's_order": {"agree": 6, "disagree": 0}, "mean_difference": -16.8, "mean_absolute_difference_as_percent_of_the_mean_size": 4.6, "mean_absolute_difference_in_changes_between_members_as_percent_of_their_mean_size": 3.7}, "ωB97M(2) against ωB97M-V": {"on_each_member's_sign": {"agree": 4, "disagree": 0}, "on_each_pair's_order": {"agree": 6, "disagree": 0}, "mean_difference": 10.1, "mean_absolute_difference_as_percent_of_the_mean_size": 2.8, "mean_absolute_difference_in_changes_between_members_as_percent_of_their_mean_size": 5.7}, "CCSD(T) against ωB97M-V": {"on_each_member's_sign": {"agree": 4, "disagree": 0}, "on_each_pair's_order": {"agree": 6, "disagree": 0}, "mean_difference": 8.9, "mean_absolute_difference_as_percent_of_the_mean_size": 2.4, "mean_absolute_difference_in_changes_between_members_as_percent_of_their_mean_size": 2.4}}}, {"quantity": "the length of the bond that breaks, in Å", "methods_and_checks": ["Relaxed in PBE0-D3(BJ), in the DFT code. On 33 measured gas-phase bond lengths, PBE0-D3(BJ) is off by a mean of 0.009 Å (0.5%), and passes the marks that were set beforehand."], "members": [{"member": "SbH2(OSiMe3) (Z = H)", "PBE0-D3(BJ)": 1.952}, {"member": "SbMe2(OSiMe3) (Z = Me)", "PBE0-D3(BJ)": 1.969}, {"member": "SbCl2(OSiMe3) (Z = Cl)", "PBE0-D3(BJ)": 1.906}, {"member": "Sb(OSiMe3)3 (Z = OSiMe3, trimethylsiloxo)", "PBE0-D3(BJ)": 1.942}]}]}